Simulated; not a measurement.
{"formula": "Ni5GeSi", "space_group": "P4/mmm", "property": "relaxed structure and formation energy", "method": {"name": "r²SCAN", "program": "dft", "known_error": "On alloys and other crystals with few anions or none in our tests, it missed measured formation enthalpies by 0.05 eV per atom and volumes by 1.5% on average. Its competing phases and elements may have used any of our builds. Put on one zero, their energies agreed within 0.13 meV per atom in nine of ten, but about one magnetic run in fifty ended in another state."}, "notes": ["A learned potential took the relaxation's first steps, and DFT finished it. No distortion of lower symmetry was looked for, except any that an order of spins or orbitals brings, so the crystal may be unstable against one.", "The hull is built from a list of measured and predicted phases of these elements, in the same method. Most of those were relaxed by a learned potential and then loosely by DFT, which in a few left the potential's cell as it was.", "In our tests the cohesive energies of 22 transition metals missed by 0.4 eV per atom on average, and a compound carries its elements' errors in proportion.", "The states at the Fermi level are averaged over about 0.1 eV.", "A label such as Ni1 counts that element's sites, in the structure's order.", "The formation energy is relative to ferromagnetic fcc Ni, diamond Ge and diamond Si.", "Our list of phases has no other structure of this formula, so none was compared."], "values": {"formation_energy_eV_per_atom": -0.322, "energy_above_hull_meV_per_atom": 46, "cohesive_energy_eV_per_atom": 4.87, "band_gap_eV": 0.0, "states_at_fermi_level_per_eV_per_atom": 0.19, "unenhanced_sommerfeld_coefficient_mJ_per_K2_per_mol_of_atoms": 0.45, "density_g_per_cm3": 8.15, "volume_Å3_per_atom": 11.47, "magnetic_order": "none", "dimensions_of_bonding": 3, "is_polar": false, "nearest_neighbours_Å": {"Ni–Si": 2.26, "Ni–Ge": 2.49, "Ni–Ni": 2.49}, "neighbours": {"Ni1": "8 Ni at 2.49 Å and 4 Ge at 2.56 Å [cuboctahedron]", "Ni2": "2 Si at 2.26 Å (106° apart), 7 Ni (2 at 2.49, 4 at 2.56 and 1 at 2.71 Å) and 2 Ge at 2.49 Å", "Ge": "12 Ni (8 at 2.49 and 4 at 2.56 Å) [cuboctahedron]", "Si": "8 Ni at 2.26 Å [cube]"}, "shortest_distances_of_other_pairs_Å": {"Ge–Ge": 3.62, "Si–Si": 3.62, "Ge–Si": 3.99}, "lowest_mixture_of_other_formulas": [{"formula": "Ni6Ge2Si", "space_group": "P-62m", "share_of_atoms": 0.429, "formation_energy_eV_per_atom": -0.363, "structure_is_from": "OQMD"}, {"formula": "Ni3Si", "space_group": "Pm-3m", "share_of_atoms": 0.381, "formation_energy_eV_per_atom": -0.437, "structure_is_from": "the Materials Project"}, {"formula": "Ni3Ge", "space_group": "Pm-3m", "share_of_atoms": 0.191, "formation_energy_eV_per_atom": -0.244, "structure_is_from": "the Materials Project"}], "energy_above_that_mixture_meV_per_atom": 46}, "structure": {"cell": {"a": 3.618, "c": 6.135}, "sites": [["Ni", "1a", 0, 0, 0], ["Ni", "4i", 0, 0.5, 0.2789], ["Ge", "1c", 0.5, 0.5, 0], ["Si", "1b", 0, 0, 0.5]], "relaxed_in": "r²SCAN", "before_relaxation": {"source": "a calculated one from the Alexandria database", "space_group": "P4/mmm", "cell": {"a": 3.657, "c": 6.209}, "sites": [["Ni", "1a", 0, 0, 0], ["Ni", "4i", 0, 0.5, 0.2796], ["Ge", "1c", 0.5, 0.5, 0], ["Si", "1b", 0, 0, 0.5]]}}, "notes_on_the_results": {"notes": ["The relaxed crystal is itself among the listed phases, one from Alexandria.", "No lower state came from starting with parallel spins.", "Its electrons could fill whole bands, but these overlap the next by at least 1.43 eV."]}, "run_times": {"relaxation_and_ground_state": ["The learned potential PET-OMat, first guess at the structure, which DFT may not use (7 atoms): 9 s on 4 vCPUs (Intel Xeon).", "r²SCAN single point, 5 runs (7 atoms): from 5 s (128 k-points, spin-polarised) to 13 s (384 k-points, spin-polarised, light settings) on 4 vCPUs, summing to 42 s.", "r²SCAN relaxation (7 atoms, 486 k-points, 6 steps): 14 s on 4 vCPUs (Intel Xeon Platinum 8488C).", "r²SCAN single point with band energies (7 atoms, 576 k-points, bands at 260 k-points): 28 s on 4 vCPUs (Intel Xeon Platinum 8259CL).", "Together these used 6.2 vCPU-minutes."]}}